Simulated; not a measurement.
{"material": "amorphous SiO₂/largely crystalline HfO₂ with an oxide layer of 75% Ac and 25% Mg", "family": "dipole layers between amorphous silica and largely crystalline hafnia", "design": {"dopant": "Mg", "codopant": "Ac", "share": 75}, "added_cations_1e14_per_cm2": {"Ac": 5.44, "Mg": 1.81}, "method": "Learned potentials made this structure. NEP89 quenched the two films, and PET-MAD relaxed them, and then, with every mass set to 25 u, melted the middle of the stack at 5000 K, held it at 3200 K for 4.5 ps, cooled it to 1400 K in 9 ps and then to 100 K, and relaxed it. r²SCAN at 500 eV (PAW, Γ point, dipole correction) then relaxed it for up to 12 steps, towards 0.12 eV/Å. Atoms tagged 0 stayed where the potentials put them, and those tagged 2 moved as one body. The undoped stacks' and crystalline oxides' values were calculated beforehand in the DFT code, with the same PAW files. A threshold shift is the vacuum step of a blank, which is the same stack with a layer of HfO₂, less this stack's.", "check_against_measurements": "This method missed its check: for six elements, differences between mean shifts were 0.32 V off, where 0.25 was allowed and predicting no change gives 0.44. That supports a large change's direction, and not its size. The other quantities are unchecked. No measured shift was compared for Ac.", "limits": "There is no silicon channel, gate metal or fixed charge, and the layer was put at the interface by hand. The potentials have no explicit long-range electrostatics. PET-MAD's energies favour large dipoles more than r²SCAN's do, so it probably exaggerates differences between layers. The slab's free faces can set its gap. The melt's height is fixed by an assumed volume for each oxide, which the added thickness mostly repeats.", "note": "This is one small glass. Its step scatters from glass to glass by 0.6 to 1.2 V, depending on the layer, so only the mean of many is a prediction. A state's shares are as the DFT code divides it among the atoms, and another division would give other shares.", "zero_of_the_shifts": "The blank only adds HfO₂ to HfO₂, which should shift nothing, yet its vacuum step lies 0.26 ± 0.05 V from that of the stack with no layer, for an unknown cause. So the zero of these shifts is unsure by about that much, and those from the blank were mostly more negative than the measured ones.", "threshold_shift_of_all_cells_V": {"mean": -0.437, "standard_error": 0.076, "cells": 127, "mean_from_the_stack_with_no_layer": -0.168}, "r2SCAN": {"vacuum_step_hafnia_less_silica_eV": -1.93, "slab_gap_eV": 4.056, "highest_filled_state_shares": {"O": 0.95, "Si": 0.02, "Hf": 0.0, "Ac": 0.02, "Mg": 0.01}, "lowest_empty_state_shares": {"O": 0.4, "Si": 0.0, "Hf": 0.6, "Ac": 0.0, "Mg": 0.0}, "threshold_shift_V": 0.24, "largest_force_left_eV_per_angstrom": 0.167, "dopants": {"Ac": {"effective_coordination_number": 5.83, "oxygen_bond_angstrom": 2.571, "share_of_its_oxygens_on_Si": 0.63, "share_of_its_oxygens_on_Hf": 0.48}, "Mg": {"effective_coordination_number": 3.91, "oxygen_bond_angstrom": 2.017, "share_of_its_oxygens_on_Si": 0.88, "share_of_its_oxygens_on_Hf": 0.38}}, "Si_O_Si_bridges": 39, "oxygens_on_one_Si": 18, "O_O_bonds": 0}, "structure_from_the_learned_potentials": {"cell_angstrom": [10.5, 10.5, 29.0], "elements": "O O O O O O O O O Si O O Si Si O Si Si Si O O O O O O O Si O O O O O Si O O O O O O O O O O Si Si Si O Si O O O Si O O O Si Si O O Si Si Si O Si O Si Si O O Si O Si Si O Hf O O O O O O O Hf Hf O O O Hf Hf O Hf O O O Hf Hf O Hf O O O Hf O O O O O O Hf O O O O Hf O O Hf O Hf Hf O O O O Hf O Hf O O O O O Hf O Hf Hf O Hf Hf O Hf O Hf O O Ac O Ac Ac O O Ac O O Ac O O O O O Ac Mg O Mg", "tags": "1001000100101011101011011101100011011110001100100000001011101111101100002221211212211121211222111111121212112122211111221221121112222212212221221111111111111111111", "positions_angstrom": [[4.422, 2.953, 8.462], [7.977, 2.748, 6.731], [0.426, 9.484, 7.313], [0.361, 1.188, 10.761], [2.584, 2.646, 5.603], [4.185, 0.449, 6.064], [9.515, 9.741, 5.126], [1.597, 5.629, 9.753], [2.039, 4.202, 7.63], [7.746, 1.691, 7.926], [8.546, 0.385, 11.53], [6.371, 1.012, 7.469], [3.285, 1.845, 8.909], [0.568, 9.525, 5.687], [7.882, 6.91, 12.329], [5.079, 4.356, 9.112], [1.626, 6.291, 11.227], [9.56, 9.828, 8.101], [6.44, 10.489, 10.2], [1.297, 8.131, 5.189], [8.56, 5.991, 10.048], [4.018, 0.539, 9.507], [8.597, 4.931, 5.489], [0.179, 9.57, 12.352], [7.628, 2.146, 9.502], [4.642, 0.501, 15.652], [0.085, 3.268, 6.101], [5.015, 6.719, 12.212], [9.126, 4.606, 12.424], [8.351, 9.051, 7.345], [9.152, 0.88, 7.931], [5.559, 10.349, 6.722], [0.863, 2.666, 15.861], [0.067, 6.584, 11.69], [2.138, 6.81, 7.365], [2.534, 2.471, 10.219], [1.62, 2.816, 12.626], [6.375, 7.53, 14.278], [2.309, 5.434, 12.414], [9.245, 4.48, 8.073], [2.243, 1.184, 7.756], [7.773, 6.522, 7.44], [9.042, 5.981, 11.583], [3.997, 7.969, 11.76], [9.147, 3.828, 6.565], [1.614, 5.299, 5.306], [10.179, 1.63, 15.395], [8.038, 7.598, 5.104], [1.598, 0.23, 5.354], [6.657, 4.666, 8.7], [1.607, 3.85, 6.111], [4.051, 5.562, 8.623], [10.165, 6.702, 6.469], [6.602, 9.758, 5.582], [7.284, 1.234, 10.81], [1.216, 6.734, 6.03], [6.742, 2.087, 12.062], [6.456, 4.913, 13.474], [5.103, 9.869, 9.509], [2.69, 1.112, 6.186], [6.438, 6.485, 13.028], [4.997, 4.224, 10.7], [10.05, 10.319, 11.077], [4.758, 8.698, 10.552], [1.731, 1.72, 11.447], [8.066, 5.465, 8.621], [4.543, 1.847, 16.694], [9.785, 9.492, 9.685], [8.619, 6.443, 6.068], [5.19, 9.317, 7.954], [2.451, 5.576, 8.378], [8.099, 9.102, 5.733], [5.5, 3.961, 22.079], [4.031, 7.461, 23.466], [2.735, 2.214, 23.841], [9.486, 3.962, 18.04], [5.177, 9.211, 23.892], [6.904, 5.745, 20.211], [9.378, 5.697, 19.812], [8.03, 3.962, 21.889], [0.3, 0.276, 14.752], [6.617, 5.711, 22.37], [1.366, 2.214, 22.366], [1.479, 2.245, 20.205], [9.532, 7.315, 17.945], [1.793, 8.409, 15.091], [1.368, 9.213, 22.364], [0.209, 5.681, 18.064], [10.428, 2.211, 23.893], [2.719, 0.579, 19.722], [1.79, 7.101, 17.933], [2.736, 9.216, 23.839], [2.734, 5.717, 23.84], [4.03, 0.461, 23.469], [8.192, 3.985, 19.697], [6.53, 3.951, 18.35], [2.655, 3.979, 19.821], [4.906, 9.572, 16.492], [3.96, 5.454, 19.526], [5.925, 0.679, 14.693], [5.765, 9.268, 18.337], [2.781, 7.463, 21.882], [1.985, 9.201, 20.118], [5.175, 5.71, 23.892], [4.566, 0.156, 19.123], [7.985, 5.714, 23.846], [6.985, 0.49, 18.159], [5.64, 2.056, 18.519], [0.25, 3.964, 22.08], [6.829, 2.179, 20.234], [0.252, 7.463, 22.079], [10.429, 9.213, 23.892], [9.281, 7.462, 23.472], [3.078, 4.524, 14.963], [9.347, 2.074, 19.662], [5.632, 5.926, 18.596], [10.33, 5.694, 16.072], [1.921, 9.902, 13.672], [4.029, 3.96, 23.47], [8.031, 0.463, 21.887], [9.413, 9.361, 19.545], [7.987, 2.214, 23.847], [8.032, 7.462, 21.888], [0.248, 2.31, 18.195], [1.596, 0.717, 18.081], [6.618, 2.213, 22.372], [3.964, 2.519, 19.468], [6.872, 9.213, 20.212], [4.511, 7.793, 18.906], [2.78, 0.463, 21.883], [5.502, 0.463, 22.08], [9.283, 0.461, 23.47], [0.252, 0.463, 22.076], [1.366, 5.714, 22.366], [2.72, 7.332, 19.684], [5.177, 2.212, 23.896], [6.618, 9.212, 22.369], [8.211, 0.398, 19.828], [5.504, 7.462, 22.079], [9.28, 3.962, 23.473], [7.986, 9.215, 23.845], [8.437, 7.547, 19.73], [2.778, 3.963, 21.885], [10.428, 5.713, 23.894], [4.141, 3.628, 12.65], [3.191, 0.517, 14.913], [7.82, 10.064, 13.963], [0.68, 4.542, 14.065], [5.462, 6.079, 16.653], [7.02, 7.54, 18.213], [7.971, 6.635, 16.017], [1.704, 3.881, 18.014], [3.644, 8.676, 13.174], [0.338, 9.177, 16.919], [2.555, 7.606, 11.101], [2.581, 0.513, 12.088], [9.633, 1.155, 16.883], [9.06, 2.282, 14.408], [8.751, 8.762, 15.594], [3.785, 7.054, 15.235], [7.808, 3.366, 13.121], [1.497, 5.703, 20.2], [2.82, 3.032, 16.262]]}, "structure_after_r2SCAN": {"cell_angstrom": [10.5, 10.5, 29.0], "elements": "O O O O O O O O O Si O O Si Si O Si Si Si O O O O O O O Si O O O O O Si O O O O O O O O O O Si Si Si O Si O O O Si O O O Si Si O O Si Si Si O Si O Si Si O O Si O Si Si O Hf O O O O O O O Hf Hf O O O Hf Hf O Hf O O O Hf Hf O Hf O O O Hf O O O O O O Hf O O O O Hf O O Hf O Hf Hf O O O O Hf O Hf O O O O O Hf O Hf Hf O Hf Hf O Hf O Hf O O Ac O Ac Ac O O Ac O O Ac O O O O O Ac Mg O Mg", "tags": "1001000100101011101011011101100011011110001100100000001011101111101100002221211212211121211222111111121212112122211111221221121112222212212221221111111111111111111", "positions_angstrom": [[4.433, 2.986, 8.404], [7.977, 2.748, 6.731], [0.426, 9.484, 7.313], [0.273, 1.163, 10.537], [2.584, 2.646, 5.603], [4.185, 0.449, 6.064], [9.515, 9.741, 5.126], [1.577, 5.595, 9.763], [2.039, 4.202, 7.63], [7.746, 1.691, 7.926], [8.514, 0.402, 11.5], [6.371, 1.012, 7.469], [3.29, 1.904, 8.858], [0.568, 9.525, 5.687], [7.658, 6.966, 12.206], [5.076, 4.358, 9.138], [1.504, 6.371, 11.19], [9.56, 9.828, 8.101], [6.476, 10.448, 10.135], [1.297, 8.131, 5.189], [8.534, 6.127, 9.974], [4.06, 0.642, 9.504], [8.597, 4.931, 5.489], [0.218, 9.568, 12.182], [7.624, 2.171, 9.484], [4.304, 0.772, 15.422], [0.085, 3.268, 6.101], [4.753, 6.781, 12.02], [8.845, 4.648, 12.299], [8.351, 9.051, 7.345], [9.152, 0.88, 7.931], [5.559, 10.349, 6.722], [0.355, 2.789, 15.685], [-0.078, 6.583, 11.68], [2.138, 6.81, 7.365], [2.453, 2.553, 10.086], [1.229, 3.071, 12.277], [6.026, 7.679, 14.01], [2.204, 5.712, 12.496], [9.245, 4.48, 8.073], [2.243, 1.184, 7.756], [7.773, 6.522, 7.44], [8.869, 6.053, 11.529], [3.778, 8.062, 11.598], [9.147, 3.828, 6.565], [1.614, 5.299, 5.306], [9.741, 1.681, 15.188], [8.038, 7.598, 5.104], [1.598, 0.23, 5.354], [6.657, 4.666, 8.7], [1.607, 3.85, 6.111], [4.051, 5.562, 8.623], [10.165, 6.702, 6.469], [6.602, 9.758, 5.582], [7.261, 1.229, 10.75], [1.216, 6.734, 6.03], [6.609, 2.013, 11.976], [6.202, 5.029, 13.405], [5.092, 9.926, 9.469], [2.69, 1.112, 6.186], [6.167, 6.556, 12.83], [4.962, 4.167, 10.714], [9.983, 10.324, 10.988], [4.652, 8.794, 10.494], [1.522, 1.879, 11.257], [8.066, 5.465, 8.621], [4.223, 2.032, 16.516], [9.705, 9.425, 9.66], [8.619, 6.443, 6.068], [5.19, 9.317, 7.954], [2.451, 5.576, 8.378], [8.099, 9.102, 5.733], [5.011, 4.147, 21.808], [3.542, 7.647, 23.196], [2.246, 2.4, 23.571], [8.945, 4.133, 17.764], [4.688, 9.397, 23.621], [6.399, 5.953, 19.951], [8.884, 5.85, 19.593], [7.541, 4.148, 21.618], [0.008, 0.407, 14.546], [6.128, 5.897, 22.099], [0.877, 2.4, 22.096], [0.988, 2.416, 19.954], [9.036, 7.466, 17.718], [1.59, 8.568, 14.929], [0.878, 9.399, 22.094], [-0.268, 5.832, 17.832], [9.939, 2.397, 23.622], [2.253, 0.77, 19.438], [1.274, 7.27, 17.722], [2.247, 9.402, 23.568], [2.245, 5.903, 23.57], [3.541, 0.647, 23.198], [7.704, 4.159, 19.422], [6.048, 4.135, 18.122], [2.168, 4.16, 19.55], [4.715, 9.852, 16.145], [3.451, 5.639, 19.202], [5.367, 1.149, 14.28], [5.32, 9.456, 18.056], [2.291, 7.649, 21.611], [1.507, 9.392, 19.839], [4.686, 5.896, 23.621], [4.087, 0.316, 18.842], [7.496, 5.9, 23.575], [6.525, 0.697, 17.936], [5.172, 2.253, 18.312], [-0.239, 4.15, 21.809], [6.364, 2.36, 20.009], [-0.238, 7.649, 21.808], [9.94, 9.399, 23.621], [8.792, 7.648, 23.201], [2.758, 4.256, 14.704], [8.865, 2.255, 19.406], [5.141, 6.126, 18.3], [9.948, 5.866, 15.854], [1.684, 10.028, 13.545], [3.54, 4.146, 23.199], [7.542, 0.649, 21.617], [8.932, 9.522, 19.325], [7.498, 2.401, 23.576], [7.543, 7.648, 21.617], [-0.234, 2.494, 17.921], [1.223, 0.981, 17.765], [6.129, 2.399, 22.101], [3.48, 2.686, 19.257], [6.385, 9.398, 19.948], [4.018, 7.99, 18.577], [2.291, 0.649, 21.612], [5.013, 0.649, 21.809], [8.794, 0.647, 23.2], [-0.237, 0.649, 21.805], [0.877, 5.9, 22.095], [2.248, 7.514, 19.4], [4.688, 2.398, 23.626], [6.129, 9.398, 22.098], [7.754, 0.574, 19.56], [5.015, 7.648, 21.808], [8.791, 4.148, 23.203], [7.497, 9.401, 23.574], [7.942, 7.708, 19.452], [2.289, 4.149, 21.615], [9.939, 5.899, 23.624], [3.935, 3.335, 12.618], [2.773, 0.845, 14.859], [7.211, 10.196, 13.759], [0.379, 4.622, 13.88], [5.016, 6.176, 16.367], [6.532, 7.714, 17.933], [7.559, 6.748, 15.754], [1.122, 4.109, 17.842], [3.402, 8.835, 12.97], [-0.086, 9.282, 16.66], [2.358, 7.718, 10.894], [2.446, 0.862, 12.108], [9.199, 1.212, 16.68], [8.605, 2.298, 14.23], [8.318, 8.932, 15.341], [3.398, 6.881, 14.733], [7.501, 3.439, 12.999], [1.024, 5.893, 19.977], [2.367, 2.68, 15.833]]}, "run_times": ["melt and quench of 2 cells with the learned potential PET-MAD, 64 runs (163 atoms): 2,132 to 4,833 s each on 4 vCPUs (AMD EPYC, Intel Xeon).", "r²SCAN relaxation, 127 runs (163 atoms): 269 to 2,180 s each on 16 vCPUs (AMD EPYC, Intel Xeon).", "HSE06 single point, 4 runs (163 atoms): 701 to 1,604 s each on 16 vCPUs (AMD EPYC, Intel Xeon)."]}